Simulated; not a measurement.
{"formula": "NiPd4Cu5", "space_group": "P4/mmm", "property": "relaxed structure and formation energy", "method": {"name": "r²SCAN", "program": "dft", "known_error": "On magnetic metals in our tests, it missed measured formation enthalpies by 0.08 eV per atom and volumes by 2% on average. Its competing phases and elements may have used any of our builds. Put on one zero, their energies agreed within 0.13 meV per atom in nine of ten, but about one magnetic run in fifty ended in another state."}, "notes": ["A learned potential took the relaxation's first steps, and DFT finished it. No distortion of lower symmetry was looked for, except any that an order of spins or orbitals brings, so the crystal may be unstable against one.", "The hull is built from a list of measured and predicted phases of these elements, in the same method. Most of those were relaxed by a learned potential and then loosely by DFT, which in a few left the potential's cell as it was.", "In our tests the cohesive energies of 22 transition metals missed by 0.4 eV per atom on average, and a compound carries its elements' errors in proportion.", "The states at the Fermi level are averaged over about 0.1 eV.", "A label such as Pd1 counts that element's sites, in the structure's order.", "The formation energy is relative to ferromagnetic fcc Ni, fcc Pd (ferromagnetic in r²SCAN, unlike the real metal; the moments lower that metal by about 10 meV per Pd atom) and fcc Cu.", "Our list of phases has no other structure of this formula, so none was compared.", "r²SCAN can give a metal moments that are too large, or that the real one lacks, and can choose the wrong order."], "caution": "Some of these results are doubtful; see the notes after them.", "structure": {"cell": {"a": 2.951, "c": 14.696}, "sites": [["Ni", "1a", 0, 0, 0], ["Pd", "2g", 0, 0, 0.1897], ["Pd", "2g", 0, 0, 0.3967], ["Cu", "1d", 0.5, 0.5, 0.5], ["Cu", "2h", 0.5, 0.5, 0.087], ["Cu", "2h", 0.5, 0.5, 0.2938]], "relaxed_in": "r²SCAN", "before_relaxation": {"source": "a calculated one from the Alexandria database", "space_group": "P4/mmm", "cell": {"a": 2.975, "c": 15.008}, "sites": [["Ni", "1a", 0, 0, 0], ["Pd", "2g", 0, 0, 0.19], ["Pd", "2g", 0, 0, 0.3967], ["Cu", "1d", 0.5, 0.5, 0.5], ["Cu", "2h", 0.5, 0.5, 0.0868], ["Cu", "2h", 0.5, 0.5, 0.2939]]}}, "values": {"formation_energy_eV_per_atom": -0.074, "energy_above_hull_meV_per_atom": 35, "cohesive_energy_eV_per_atom": 4.13, "band_gap_eV": 0.0, "states_at_fermi_level_per_eV_per_atom": 0.55, "unenhanced_sommerfeld_coefficient_mJ_per_K2_per_mol_of_atoms": 1.3, "density_g_per_cm3": 10.41, "volume_Å3_per_atom": 12.8, "magnetic_order": "ferromagnetic", "kind_of_order_is_decided_in_this_method": false, "net_moment_μB_per_formula_unit": 0.74, "dimensions_of_bonding": 3, "is_polar": false, "nearest_neighbours_Å": {"Ni–Cu": 2.45, "Pd–Cu": 2.58}, "neighbours": {"Ni": "8 Cu at 2.45 Å and 2 Pd at 2.79 Å", "Pd1": "8 Cu (4 at 2.58 and 4 at 2.59 Å), 1 Ni at 2.79 Å and 5 Pd (4 at 2.95 and 1 at 3.04 Å)", "Pd2": "8 Cu at 2.58 Å and 6 Pd (4 at 2.95 and 2 at 3.04 Å)", "Cu1": "8 Pd at 2.58 Å and 6 Cu (4 at 2.95 and 2 at 3.03 Å)", "Cu2": "4 Ni at 2.45 Å, 6 Cu (1 at 2.56, 4 at 2.95 and 1 at 3.04 Å) and 4 Pd at 2.58 Å", "Cu3": "8 Pd (4 at 2.58 and 4 at 2.59 Å) and 6 Cu (4 at 2.95, 1 at 3.03 and 1 at 3.04 Å)"}, "shortest_distances_of_other_pairs_Å": {"Ni–Ni": 2.95}, "lowest_mixture_of_other_formulas": [{"formula": "Pd3Cu4", "space_group": "R-3", "share_of_atoms": 0.7, "formation_energy_eV_per_atom": -0.121, "structure_is_from": "Alexandria"}, {"formula": "PdCu", "space_group": "Pm-3m", "share_of_atoms": 0.2, "formation_energy_eV_per_atom": -0.124, "structure_is_from": "the Materials Project"}, {"formula": "Ni", "share_of_atoms": 0.1}], "energy_above_that_mixture_meV_per_atom": 35}, "notes_on_the_results": {"notes": ["The magnetic order is undecided, since the lowest states are too close to rank with confidence."]}, "run_times": {"relaxation_and_ground_state": ["The learned potential PET-OMat, first guess at the structure, which DFT may not use (10 atoms): 8 s on 4 vCPUs (AMD EPYC).", "r²SCAN single point, 7 runs (10 atoms): from 12 s (64 k-points, spin-polarised) to 46 s (676 k-points, spin-polarised) on 4 vCPUs (AMD EPYC), summing to 2.7 min.", "r²SCAN single point, 11 runs (spin-polarised): from 15 s (20 atoms, 196 k-points, light settings) to 4.5 min (40 atoms, 256 k-points) on 16 vCPUs (AMD EPYC), summing to 15 min.", "r²SCAN relaxation, 2 runs (spin-polarised, 5 steps): 18 s (10 atoms, 324 k-points) and 8.2 min (40 atoms, 256 k-points) on 16 vCPUs (AMD EPYC).", "r²SCAN single point with band energies (10 atoms, 1,024 k-points, bands at 175 k-points, spin-polarised): 34 s on 16 vCPUs (AMD EPYC).", "Together these used 6.6 vCPU-hours."]}}